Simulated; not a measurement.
{"formula": "ZnFe4F12", "space_group": "C2/m", "property": "effective masses", "method": {"name": "r²SCAN+U without spin–orbit coupling or phonons, as the bare bands' conductivity masses, averaged over each edge's carriers at 300 K", "program": "The DFT code and BoltzTraP2 26.3.1"}, "notes": ["A carrier's mass is the harmonic mean over directions.", "The distance to the next band is the least at one k-point, among the states within 0.1 eV of the edge.", "The moments are held in their order, which a real crystal may have lost at 300 K. Another order, even of nearly the same energy, can halve or double a heavy mass.", "Values are capped at 50 mₑ. A heavier mass is only rough, and the interpolation's noise can make it far too light.", "These masses can depend strongly on the U, and with the same U two codes differed by a quarter in one of our tests. Real carriers in such a crystal may hop as small polarons, which are left out.", "The remaining notes are on the crystal's structure and ground state.", "In our tests on five chlorides and bromides, the gap in r²SCAN with a U was up to 1.5 eV too narrow. We have tested no fluoride, whose gap may be several eV too narrow.", "r²SCAN+U can choose the wrong magnetic order, or give one to a crystal that really has none."], "caution": "Some of these results are doubtful; see the notes after them.", "values": {"electron_mass_mₑ": "over 50", "electron_masses_by_direction_mₑ": {"at 14° from the normal to the bc plane": "over 50", "along b": "over 50", "at 14° from c": "over 50"}, "electron_density_of_states_mass_mₑ": 30, "effective_density_of_conduction_states_at_300_K_per_cm3": 4.2e+21, "distance_to_the_next_conduction_band_of_its_spin_eV": 0.0, "hole_mass_mₑ": "over 50", "hole_masses_by_direction_mₑ": {"along a": "over 50", "along b": "over 50", "normal to the ab plane": "over 50"}, "hole_density_of_states_mass_mₑ": 28, "effective_density_of_valence_states_at_300_K_per_cm3": 3.8e+21, "distance_to_the_next_valence_band_of_its_spin_eV": 0.0}, "structure": {"cell": {"a": 10.426, "b": 7.648, "c": 7.387, "beta": 130.47}, "sites": [["Zn", "2a", 0, 0, 0], ["Fe", "4e", 0.25, 0.25, 0], ["Fe", "4f", 0.25, 0.25, 0.5], ["F", "4i", 0.2263, 0, 0.0805], ["F", "4i", 0.2986, 0, 0.5065], ["F", "8j", 0.0215, 0.2032, 0.203], ["F", "8j", 0.1958, 0.195, 0.6956]], "relaxed_in": "r²SCAN+U (U = 2.5 eV on Fe)", "starting_structure": "a calculated one from the Alexandria database"}, "ground_state": {"method": "r²SCAN+U", "program": "dft", "energy_above_hull_meV_per_atom": 56, "magnetic_order": "antiferromagnetic"}, "notes_on_the_results": {"notes": ["Electrons: 110 mₑ at 14° from the normal to the bc plane, 130 along b and 770 at 14° from c, with a harmonic mean of 160. Their density-of-states mass, with all bands and valleys, is 30.4 mₑ. At the edge's own wavevector, the next band of its spin lies 0.01 eV higher. Among the states within 0.1 eV of the edge, that vertical distance falls to zero.", "Holes: 92 mₑ along a, 97 along b and 1100 normal to the ab plane, with a harmonic mean of 140. Their density-of-states mass, with all bands and valleys, is 28.4 mₑ. At the edge's own wavevector, the next band of its spin lies 0.03 eV lower. Among the states within 0.1 eV of the edge, that vertical distance falls to zero.", "The magnetic cell is twice as large as the crystal's primitive cell. That folds the bands, so the next band can be the same one, brought from another wavevector."], "on_the_method": {"known_error": "We have no test on magnets or on bands as narrow as its electrons' and holes', whose masses depend strongly on the functional and the U, and whose real carriers often hop as small polarons."}}, "run_times": {"this_property": ["r²SCAN+U single point with band energies, 4 runs (34 atoms, 90 k-points, spin-polarised): from 42 s (bands at 40 k-points) to 3.4 min (bands at 320 k-points) on 16 vCPUs (AMD EPYC), summing to 8.0 min.", "BoltzTraP2, band interpolation and Boltzmann transport (34 atoms, 16 bands, 44 irreducible k-points): 5 s on 4 vCPUs (AMD EPYC).", "Together these used 2.1 vCPU-hours."]}}